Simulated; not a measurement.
{"material": "amorphous SiO₂/largely crystalline HfO₂ with an oxide layer of 75% Hg and 25% Ta", "family": "dipole layers between amorphous silica and largely crystalline hafnia", "design": {"dopant": "Hg", "codopant": "Ta", "share": 25}, "added_cations_1e14_per_cm2": {"Hg": 5.44, "Ta": 1.81}, "method": "Learned potentials made this structure. NEP89 quenched the two films, and PET-MAD relaxed them, and then, with every mass set to 25 u, melted the middle of the stack at 5000 K, held it at 3200 K for 4.5 ps, cooled it to 1400 K in 9 ps and then to 100 K, and relaxed it. r²SCAN at 500 eV (PAW, Γ point, dipole correction) then relaxed it for up to 12 steps, towards 0.12 eV/Å. Atoms tagged 0 stayed where the potentials put them, and those tagged 2 moved as one body. The undoped stacks' and crystalline oxides' values were calculated beforehand in the DFT code, with the same PAW files. A threshold shift is the vacuum step of a blank, which is the same stack with a layer of HfO₂, less this stack's.", "check_against_measurements": "This method missed its check: for six elements, differences between mean shifts were 0.32 V off, where 0.25 was allowed and predicting no change gives 0.44. That supports a large change's direction, and not its size. The other quantities are unchecked. No measured shift was compared for Hg.", "limits": "There is no silicon channel, gate metal or fixed charge, and the layer was put at the interface by hand. The potentials have no explicit long-range electrostatics. PET-MAD's energies favour large dipoles more than r²SCAN's do, so it probably exaggerates differences between layers. The slab's free faces can set its gap. The melt's height is fixed by an assumed volume for each oxide, which the added thickness mostly repeats.", "note": "This is one small glass. Its step scatters from glass to glass by 0.6 to 1.2 V, depending on the layer, so only the mean of many is a prediction. A state's shares are as the DFT code divides it among the atoms, and another division would give other shares.", "zero_of_the_shifts": "The blank only adds HfO₂ to HfO₂, which should shift nothing, yet its vacuum step lies 0.26 ± 0.05 V from that of the stack with no layer, for an unknown cause. So the zero of these shifts is unsure by about that much, and those from the blank were mostly more negative than the measured ones.", "r2SCAN": {"vacuum_step_hafnia_less_silica_eV": -1.325, "slab_gap_eV": 2.658, "highest_filled_state_shares": {"O": 0.94, "Si": 0.01, "Hf": 0.03, "Hg": 0.02, "Ta": 0.0}, "lowest_empty_state_shares": {"O": 0.51, "Si": 0.01, "Hf": 0.04, "Hg": 0.44, "Ta": 0.01}, "threshold_shift_V": -0.09, "largest_force_left_eV_per_angstrom": 0.352, "dopants": {"Hg": {"effective_coordination_number": 2.03, "oxygen_bond_angstrom": 2.008, "share_of_its_oxygens_on_Si": 0.3, "share_of_its_oxygens_on_Hf": 0.6}, "Ta": {"effective_coordination_number": 4.63, "oxygen_bond_angstrom": 1.911, "share_of_its_oxygens_on_Si": 0.33, "share_of_its_oxygens_on_Hf": 0.56}}, "Si_O_Si_bridges": 44, "oxygens_on_one_Si": 8, "O_O_bonds": 0}, "structure_from_the_learned_potentials": {"cell_angstrom": [10.5, 10.5, 29.0], "elements": "O O O O O Si Si O Si Si Si O Si Si O O O Si O Si Si O O Si Si Si O O O O O Si O O O O O O O O Si O O O Si O O O O O O O O Si O O O Si Si O Si Si Si O Si O Si O O O O O Hf O O O Hf O Hf O O O O O O O Hf O O O Hf Hf O O O O Hf O O O O O O Hf Hf O Hf O Hf O O Hf O O Hf Hf O O Hf O Hf O Hf O Hf O Hf O O Hf O Hf O O Hf O O O O O O O Hf Hf O O Hg O O Hg Hg O Hg O O Hg O Hg O O Ta O Ta", "tags": "1010110000001111001011010011000100110011101000010101110010110100101101102112222212121122122122212121111111122221112221122112111222121212212112111111111111111111111", "positions_angstrom": [[9.78, 7.399, 10.608], [6.463, 9.793, 5.119], [7.955, 5.834, 12.08], [7.145, 3.904, 5.5], [5.016, 5.702, 11.812], [9.312, 0.783, 8.873], [5.062, 9.721, 5.957], [4.737, 3.018, 6.043], [2.286, 0.317, 6.036], [1.471, 7.931, 7.305], [6.609, 5.971, 8.392], [3.157, 4.156, 7.773], [3.796, 4.757, 11.332], [9.394, 5.94, 11.302], [1.149, 8.046, 8.872], [2.95, 4.37, 12.657], [5.326, 6.929, 8.017], [5.747, 4.28, 6.234], [2.134, 7.403, 12.54], [3.699, 2.698, 7.232], [0.22, 8.636, 10.055], [4.62, 3.476, 10.696], [3.79, 0.089, 5.4], [6.034, 6.136, 15.431], [8.681, 3.822, 6.068], [6.807, 9.943, 8.386], [9.796, 9.921, 9.627], [3.998, 8.544, 10.902], [4.597, 8.189, 5.847], [6.177, 4.528, 7.785], [0.676, 4.201, 8.412], [3.886, 2.236, 9.948], [8.748, 3.639, 7.687], [8.982, 10.395, 5.18], [10.464, 5.709, 12.504], [6.77, 5.972, 9.946], [1.889, 9.407, 6.748], [8.011, 6.479, 7.671], [9.732, 2.185, 9.61], [7.676, 0.754, 8.829], [2.16, 4.186, 9.045], [4.516, 2.015, 8.451], [1.786, 2.642, 19.38], [9.978, 0.842, 7.396], [9.97, 1.032, 5.78], [5.452, 10.163, 7.496], [8.366, 7.775, 5.357], [2.321, 2.718, 9.77], [2.732, 6.909, 7.053], [1.334, 9.282, 11.031], [0.962, 0.732, 5.172], [3.093, 9.903, 12.886], [4.229, 1.603, 13.618], [2.642, 8.738, 11.822], [9.45, 2.54, 5.42], [2.49, 1.681, 6.91], [6.396, 7.832, 11.871], [7.912, 9.303, 5.698], [5.562, 8.978, 11.132], [6.334, 9.211, 9.728], [9.066, 6.73, 6.412], [6.506, 6.277, 11.509], [4.341, 6.862, 6.708], [4.889, 5.607, 5.803], [4.214, 0.507, 12.464], [9.337, 5.275, 5.73], [9.727, 3.703, 8.988], [3.822, 0.997, 10.945], [0.046, 7.358, 6.742], [2.736, 5.255, 10.144], [9.399, 4.75, 10.179], [7.828, 9.237, 7.332], [9.692, 9.405, 22.341], [9.54, 5.966, 20.244], [4.029, 9.352, 16.333], [0.305, 0.655, 22.062], [7.024, 7.654, 23.432], [5.872, 2.404, 23.871], [4.433, 2.403, 22.352], [3.064, 9.396, 23.814], [9.18, 9.405, 20.065], [0.62, 5.905, 23.877], [4.256, 5.956, 20.296], [5.873, 5.908, 23.871], [9.626, 3.992, 18.04], [6.423, 0.378, 19.062], [7.025, 4.155, 23.437], [3.063, 5.899, 23.825], [4.076, 9.38, 20.081], [0.306, 4.153, 22.065], [9.69, 2.405, 22.344], [2.66, 7.62, 19.714], [3.027, 0.653, 21.866], [5.553, 4.153, 22.056], [3.064, 2.395, 23.83], [6.861, 9.307, 16.896], [9.691, 5.905, 22.34], [4.181, 2.319, 20.259], [0.621, 2.402, 23.881], [9.583, 2.394, 20.22], [4.482, 4.172, 18.394], [1.474, 9.279, 19.965], [4.09, 0.687, 18.2], [5.395, 2.248, 18.496], [8.354, 8.5, 15.848], [7.005, 7.331, 14.985], [0.136, 9.34, 18.24], [5.554, 7.651, 22.046], [4.436, 5.901, 22.351], [3.03, 7.641, 21.866], [8.312, 2.408, 23.809], [8.252, 7.504, 19.692], [6.387, 7.931, 19.151], [7.173, 2.743, 19.374], [1.773, 7.65, 23.451], [1.771, 4.15, 23.457], [8.28, 4.155, 21.852], [4.437, 6.565, 15.648], [5.525, 5.994, 18.619], [8.28, 0.659, 21.852], [7.021, 0.655, 23.435], [7.154, 5.606, 19.648], [2.765, 0.552, 19.689], [8.312, 9.405, 23.802], [2.976, 4.226, 19.794], [1.403, 0.461, 18.12], [8.209, 0.842, 19.727], [3.028, 4.142, 21.873], [0.622, 9.402, 23.878], [4.437, 9.401, 22.343], [1.84, 5.794, 19.479], [1.773, 0.651, 23.453], [9.086, 7.873, 17.88], [0.308, 7.655, 22.057], [8.57, 4.192, 19.762], [5.873, 9.405, 23.865], [8.312, 5.908, 23.804], [0.602, 1.199, 13.022], [8.282, 7.652, 21.85], [9.367, 0.734, 18.125], [6.194, 4.972, 14.333], [5.551, 0.655, 22.05], [0.311, 2.226, 18.066], [5.304, 9.416, 18.147], [10.112, 8.627, 13.312], [9.732, 6.768, 15.188], [5.135, 3.342, 14.062], [1.716, 8.018, 17.768], [4.109, 7.47, 18.158], [1.577, 2.914, 12.757], [9.714, 5.356, 16.572], [7.809, 10.051, 14.462], [0.801, 0.67, 15.371], [6.51, 5.693, 16.929], [5.632, 10.255, 12.147], [9.246, 0.456, 13.346], [5.817, 2.329, 16.566], [6.732, 0.926, 15.514], [1.829, 7.554, 15.077], [10.234, 9.481, 16.201], [0.533, 7.173, 13.682], [0.811, 2.63, 16.242], [3.139, 7.783, 16.364]]}, "structure_after_r2SCAN": {"cell_angstrom": [10.5, 10.5, 29.0], "elements": "O O O O O Si Si O Si Si Si O Si Si O O O Si O Si Si O O Si Si Si O O O O O Si O O O O O O O O Si O O O Si O O O O O O O O Si O O O Si Si O Si Si Si O Si O Si O O O O O Hf O O O Hf O Hf O O O O O O O Hf O O O Hf Hf O O O O Hf O O O O O O Hf Hf O Hf O Hf O O Hf O O Hf Hf O O Hf O Hf O Hf O Hf O Hf O O Hf O Hf O O Hf O O O O O O O Hf Hf O O Hg O O Hg Hg O Hg O O Hg O Hg O O Ta O Ta", "tags": "1010110000001111001011010011000100110011101000010101110010110100101101102112222212121122122122212121111111122221112221122112111222121212212112111111111111111111111", "positions_angstrom": [[9.803, 7.388, 10.644], [6.463, 9.793, 5.119], [8.045, 5.826, 12.057], [7.145, 3.904, 5.5], [5.127, 5.524, 11.92], [9.332, 0.773, 8.884], [5.062, 9.721, 5.957], [4.737, 3.018, 6.043], [2.286, 0.317, 6.036], [1.471, 7.931, 7.305], [6.609, 5.971, 8.392], [3.157, 4.156, 7.773], [3.798, 4.712, 11.44], [9.474, 5.882, 11.267], [1.173, 8.043, 8.879], [2.84, 4.499, 12.763], [5.326, 6.929, 8.017], [5.747, 4.28, 6.234], [2.515, 7.136, 12.249], [3.699, 2.698, 7.232], [0.238, 8.603, 10.068], [4.508, 3.329, 10.878], [3.79, 0.089, 5.4], [7.048, 5.231, 15.257], [8.681, 3.822, 6.068], [6.807, 9.943, 8.386], [9.859, 9.922, 9.646], [4.078, 8.57, 10.719], [4.597, 8.189, 5.847], [6.177, 4.528, 7.785], [0.676, 4.201, 8.412], [3.844, 2.161, 9.956], [8.748, 3.639, 7.687], [8.982, 10.395, 5.18], [10.686, 5.424, 12.239], [6.73, 5.938, 9.949], [1.889, 9.407, 6.748], [8.011, 6.479, 7.671], [9.745, 2.179, 9.606], [7.691, 0.737, 8.849], [2.164, 4.154, 9.052], [4.516, 2.015, 8.451], [2.832, 1.687, 19.218], [9.978, 0.842, 7.396], [9.97, 1.032, 5.78], [5.452, 10.163, 7.496], [8.366, 7.775, 5.357], [2.3, 2.662, 9.729], [2.732, 6.909, 7.053], [1.354, 9.141, 11.115], [0.962, 0.732, 5.172], [3.219, 9.676, 12.865], [4.217, 1.474, 13.547], [2.764, 8.601, 11.694], [9.45, 2.54, 5.42], [2.49, 1.681, 6.91], [6.364, 7.748, 11.885], [7.912, 9.303, 5.698], [5.638, 8.915, 11.076], [6.45, 9.13, 9.708], [9.066, 6.73, 6.412], [6.563, 6.196, 11.524], [4.341, 6.862, 6.708], [4.889, 5.607, 5.803], [4.237, 0.379, 12.39], [9.337, 5.275, 5.73], [9.726, 3.688, 8.973], [3.778, 0.861, 10.889], [0.046, 7.358, 6.742], [2.799, 5.171, 10.178], [9.316, 4.774, 10.08], [7.828, 9.237, 7.332], [10.726, 8.438, 22.192], [10.569, 4.997, 20.09], [4.988, 8.423, 16.118], [1.339, -0.312, 21.912], [8.058, 6.688, 23.283], [6.907, 1.438, 23.722], [5.467, 1.436, 22.202], [4.098, 8.43, 23.665], [10.224, 8.437, 19.93], [1.654, 4.939, 23.728], [5.292, 5.018, 20.138], [6.907, 4.942, 23.722], [10.682, 3.004, 17.919], [7.456, -0.585, 18.899], [8.059, 3.189, 23.288], [4.097, 4.933, 23.676], [5.122, 8.405, 19.926], [1.34, 3.187, 21.916], [10.724, 1.439, 22.195], [3.728, 6.652, 19.542], [4.061, -0.313, 21.717], [6.587, 3.186, 21.906], [4.098, 1.429, 23.681], [7.894, 8.4, 16.704], [10.725, 4.939, 22.191], [5.222, 1.351, 20.106], [1.655, 1.436, 23.732], [10.621, 1.424, 20.073], [5.512, 3.219, 18.273], [2.526, 8.298, 19.813], [5.132, -0.289, 18.041], [6.416, 1.287, 18.365], [9.421, 7.638, 15.599], [8.051, 6.41, 14.843], [1.168, 8.374, 18.125], [6.588, 6.685, 21.897], [5.47, 4.934, 22.202], [4.064, 6.674, 21.716], [9.346, 1.442, 23.66], [9.287, 6.539, 19.529], [7.422, 6.968, 18.984], [8.217, 1.769, 19.201], [2.807, 6.684, 23.301], [2.805, 3.183, 23.308], [9.315, 3.188, 21.703], [5.445, 5.659, 15.418], [6.549, 5.04, 18.452], [9.314, -0.308, 21.703], [8.055, -0.311, 23.286], [8.199, 4.637, 19.442], [3.819, -0.427, 19.536], [9.346, 8.439, 23.653], [4.006, 3.272, 19.65], [2.446, -0.504, 17.987], [9.238, -0.125, 19.582], [4.062, 3.176, 21.724], [1.656, 8.436, 23.729], [5.472, 8.435, 22.194], [2.882, 4.838, 19.319], [2.807, -0.316, 23.304], [10.116, 6.936, 17.726], [1.343, 6.689, 21.907], [9.601, 3.224, 19.626], [6.907, 8.438, 23.715], [9.347, 4.942, 23.655], [1.053, 0.964, 12.695], [9.317, 6.686, 21.7], [10.403, -0.234, 17.997], [7.134, 4.044, 14.153], [6.585, -0.312, 21.9], [1.344, 1.239, 17.928], [6.362, 8.447, 17.952], [10.75, 7.843, 13.672], [10.742, 5.785, 15.132], [5.681, 2.762, 13.968], [2.744, 7.046, 17.594], [5.148, 6.517, 17.938], [1.762, 2.779, 12.828], [10.751, 4.415, 16.531], [8.701, 9.297, 14.351], [1.894, -0.294, 15.196], [7.492, 4.745, 16.742], [5.69, 10.208, 12.075], [10.03, -0.026, 13.417], [6.642, 1.503, 16.403], [7.575, 0.1, 15.402], [2.816, 6.644, 14.806], [11.306, 8.587, 16.105], [1.283, 6.391, 13.57], [1.789, 1.635, 16.066], [4.115, 6.854, 16.14]]}, "run_times": ["melt and quench of 2 cells with the learned potential PET-MAD, 64 runs (163 atoms): 2,090 to 4,747 s each on 4 vCPUs (AMD EPYC, Intel Xeon).", "r²SCAN relaxation, 121 runs (163 atoms): 178 to 1,068 s each on 16 vCPUs (AMD EPYC, Intel Xeon).", "HSE06 single point, 3 runs (163 atoms): 569 to 988 s each on 16 vCPUs (AMD EPYC, Intel Xeon)."]}